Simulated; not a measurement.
{"title": "Pb in place of Si, by its depth in H-covered Si(001)-2×1, strained by −1.5% in its plane", "sort": "surface segregation", "process": "epitaxy on Si from the vapour, or its doping, pretreatment or contamination", "equation": "Pb (deep) + Si (shallow) → Pb (shallow) + Si (deep)", "surface": "H-covered Si(001)-2×1, strained by −1.5% in its plane: rows of dimers, eight to a cell. Each dangling bond bears H.", "series": [{"series": "surface segregation, as the dopant changes (crystal: Si; face: (001)-2×1; cover: H; strain: strained by −1.5% in its plane)", "what_changes": "the dopant", "here": "Pb"}, {"series": "surface segregation, as the strain changes (dopant: Pb; crystal: Si; face: (001)-2×1; cover: H)", "what_changes": "the strain", "here": "strained by −1.5% in its plane"}, {"series": "surface segregation, as the cover changes (dopant: Pb; crystal: Si; face: (001)-2×1; strain: strained by −1.5% in its plane)", "what_changes": "the cover", "here": "H"}], "method": {"slab": "The slab has 14 atomic layers, and was built, before its strain, at the bulk's r²SCAN+rVV10 lattice constants. Its lowest two layers are held, as is the underside's ending of H. The top's reconstruction and cover were chosen, and weren't tested against others. The dopant was relaxed from the lattice's sites. No other form, such as an interstitial, was searched for. For this record DFT relaxed all but the 64 held atoms of the slab's 272 (PbSi₂₂₃H₄₈), in a periodic cell of 15.14 by 15.14 Å at 90° (2.29 nm²) that is 32.5 Å high.", "dft": "Plane-wave PAW DFT in our DFT code, with a cutoff of 510 eV (around which the plane waves fade out), the single k-point (0.25, 0.25), Gaussian smearing of 0.02 eV and a dipole correction. Structures were converged on r²SCAN+rVV10's own forces, to 0.03 eV/Å unless a doubt says otherwise, by our optimiser, in which a learned potential only chooses the next point. Each energy is then a single point with a search for lower electronic states, magnetic ones included. The values in HSE06-D3(BJ), rev-vdW-DF2, RPBE and ωB97M-V are such single points on r²SCAN+rVV10's structures, and not those methods' own minima or saddles. RPBE has no dispersion term, so can put a state that dispersion binds, as it does a large adsorbed molecule, far too high.", "search": "Each slab was relaxed by DFT from the built lattice, with no search for rebuilt forms, so a lower form may exist."}, "known_errors": ["This sort of step missed our check against measurements. Against 6 measured segregation enthalpies on Si(001) and Ge(001), r²SCAN+rVV10 was off by 0.29 eV on average (53% of their mean size), and too low in 4. On the same structures the error was 0.30 eV (53%) in HSE06-D3(BJ), 0.26 eV (47%) in rev-vdW-DF2, 0.28 eV (51%) in RPBE. Of 9 differences over 0.3 eV between those cases, r²SCAN+rVV10 had the right sign in 8, and was off by 0.39 eV (72%) on average. The references are all one laboratory's, from growth that may not have reached equilibrium, and no compound was checked.", "On our structures, mostly of non-metals, VASP's single points repeated 133 of r²SCAN+rVV10's barriers to 0.008 eV on average (1% of their mean size), and 159 reaction energies to 0.012 eV (1%). A finer k-mesh moved such values by under 0.01 eV on average (under 1%), and by 0.17 eV at most.", "Segregation energies can depend more on the k-mesh than that average, where the dopant gives a carrier. A dopant can also give its carrier to the surface's own states, and its energy then needn't have levelled off by the deep reference's layer.", "Energies are electronic ones, extrapolated to no smearing, with no zero-point, thermal or entropy terms and no spin–orbit coupling. They hold for this slab and coverage, and the slab's size wasn't varied for this case."], "values": [{"quantity": "segregation energy to the top atomic layer", "definition": "The neutral slab's energy with the Pb atom there, less that with it in the ninth atomic layer, so it's negative where the shallower site is favoured. There is one Pb atom to 229 Å² of the face, so neither state is the dilute bulk's. In a covered site the Pb atom starts bonded to that site's H.", "eV": {"r²SCAN+rVV10": -0.19, "HSE06-D3(BJ)": -0.12, "rev-vdW-DF2": -0.25, "RPBE": -0.26, "ωB97M-V": -0.12}, "agreement": "The slab's 4 methods with dispersion agree on the sign, and span 0.13 eV, or 68% of r²SCAN+rVV10's value. RPBE, without dispersion, has the same sign as r²SCAN+rVV10."}, {"quantity": "segregation energy to the second atomic layer", "definition": "As for the value before, at this site.", "eV": {"r²SCAN+rVV10": -0.26, "HSE06-D3(BJ)": -0.2, "rev-vdW-DF2": -0.29, "RPBE": -0.27, "ωB97M-V": -0.23}, "agreement": "The slab's 4 methods with dispersion agree on the sign, and span 0.09 eV, or 35% of r²SCAN+rVV10's value. RPBE, without dispersion, has the same sign as r²SCAN+rVV10."}, {"quantity": "segregation energy to the third atomic layer (between the dimer rows)", "definition": "As for the value before, at this site.", "eV": {"r²SCAN+rVV10": -0.3, "HSE06-D3(BJ)": -0.27, "rev-vdW-DF2": -0.29, "RPBE": -0.29, "ωB97M-V": -0.29}, "agreement": "The slab's 4 methods with dispersion agree on the sign, and span 0.03 eV, or 10% of r²SCAN+rVV10's value. RPBE, without dispersion, has the same sign as r²SCAN+rVV10."}, {"quantity": "segregation energy to the third atomic layer (under a dimer row)", "definition": "As for the value before, at this site.", "eV": {"r²SCAN+rVV10": 0.03, "HSE06-D3(BJ)": 0.09, "rev-vdW-DF2": 0.01, "RPBE": 0.02, "ωB97M-V": 0.07}, "agreement": "The slab's 4 methods with dispersion agree on the sign, and span 0.08 eV."}, {"quantity": "segregation energy to the fourth atomic layer (between the dimer rows)", "definition": "As for the value before, at this site.", "eV": {"r²SCAN+rVV10": -0.26, "HSE06-D3(BJ)": -0.24, "rev-vdW-DF2": -0.25, "RPBE": -0.25, "ωB97M-V": -0.25}, "agreement": "The slab's 4 methods with dispersion agree on the sign, and span 0.02 eV, or 8% of r²SCAN+rVV10's value. RPBE, without dispersion, has the same sign as r²SCAN+rVV10."}, {"quantity": "segregation energy to the fourth atomic layer (under a dimer row)", "definition": "As for the value before, at this site.", "eV": {"r²SCAN+rVV10": 0.19, "HSE06-D3(BJ)": 0.2, "rev-vdW-DF2": 0.17, "RPBE": 0.17, "ωB97M-V": 0.18}, "agreement": "The slab's 4 methods with dispersion agree on the sign, and span 0.03 eV, or 16% of r²SCAN+rVV10's value. RPBE, without dispersion, has the same sign as r²SCAN+rVV10."}, {"quantity": "segregation energy to the sixth atomic layer", "definition": "As for the value before, at this site.", "eV": {"r²SCAN+rVV10": -0.02, "HSE06-D3(BJ)": -0.02, "rev-vdW-DF2": -0.02, "RPBE": -0.02, "ωB97M-V": -0.02}, "agreement": "The slab's 4 methods with dispersion agree on the sign, and span 0.00 eV."}], "states": {"about": "All of these are r²SCAN+rVV10's, unless a key names another method. An atom's number is its place in the cell, and a bonded neighbour is any atom within about 1.3 times the sum of the covalent radii, which at a saddle can be a mere contact. Bader's charges are left out where their basins were doubtful, and on a slab with covalent bonds between like atoms, where their signs can mislead. Löwdin's are on another scale, and are too positive by the electrons that their orbitals miss, as their mean shows. A slab's gap and edges are those of the whole thin slab at its k-points, surface states and underside included, so they aren't the material's own. Those points omit Γ, so they can overstate even the slab's gap, and serve only to compare states. The dipole is the whole cell's, and is positive where its positive end is on top.", "each": [{"state": "Pb in the top atomic layer", "formula": "PbSi₂₂₃H₄₈", "forms_relaxed_by_dft": 1, "bonded_neighbours_Å": {"Pb11": "H271 1.77, Si23 2.61, Si27 2.61, Si12 2.68"}, "loewdin_charges_e": {"Pb11": 0.19, "mean of all atoms": 0.04}, "gap_eV": {"r²SCAN+rVV10": 1.27, "HSE06-D3(BJ)": 1.7}, "band_edges_from_the_vacuum_eV": {"r²SCAN+rVV10": {"highest_filled": -4.98, "lowest_empty": -3.71}, "HSE06-D3(BJ)": {"highest_filled": -5.22, "lowest_empty": -3.51}}, "dipole_e_Å": 0.24, "positions_Å": "Pb11 8.24 7.57 25.04; Si12 10.90 7.57 24.79; Si23 7.64 5.57 23.47; Si27 7.64 9.57 23.47; H271 7.56 7.57 26.67"}, {"state": "Pb in the second atomic layer", "formula": "PbSi₂₂₃H₄₈", "forms_relaxed_by_dft": 1, "bonded_neighbours_Å": {"Pb23": "Si7 2.59, Si11 2.59, Si38 2.59, Si39 2.65"}, "loewdin_charges_e": {"Pb23": 0.07, "mean of all atoms": 0.04}, "gap_eV": {"r²SCAN+rVV10": 1.28, "HSE06-D3(BJ)": 1.7}, "band_edges_from_the_vacuum_eV": {"r²SCAN+rVV10": {"highest_filled": -4.97, "lowest_empty": -3.7}, "HSE06-D3(BJ)": {"highest_filled": -5.2, "lowest_empty": -3.5}}, "dipole_e_Å": 0.26, "positions_Å": "Si7 8.40 3.54 24.95; Si11 8.40 7.82 24.95; Pb23 7.51 5.68 23.78; Si38 5.50 5.68 22.14; Si39 9.47 5.68 22.00"}, {"state": "Pb in the third atomic layer (between the dimer rows)", "formula": "PbSi₂₂₃H₄₈", "forms_relaxed_by_dft": 1, "bonded_neighbours_Å": {"Pb38": "Si22 2.57, Si23 2.57, Si58 2.59, Si54 2.59"}, "loewdin_charges_e": {"Pb38": 0.09, "mean of all atoms": 0.04}, "gap_eV": {"r²SCAN+rVV10": 1.27, "HSE06-D3(BJ)": 1.69}, "band_edges_from_the_vacuum_eV": {"r²SCAN+rVV10": {"highest_filled": -4.97, "lowest_empty": -3.7}, "HSE06-D3(BJ)": {"highest_filled": -5.2, "lowest_empty": -3.5}}, "dipole_e_Å": 0.25, "positions_Å": "Si22 3.49 5.68 23.69; Si23 7.87 5.68 23.69; Pb38 5.68 5.68 22.33; Si54 5.68 3.64 20.73; Si58 5.68 7.72 20.73"}, {"state": "Pb in the third atomic layer (under a dimer row)", "formula": "PbSi₂₂₃H₄₈", "forms_relaxed_by_dft": 1, "bonded_neighbours_Å": {"Pb39": "Si59 2.55, Si55 2.55, Si24 2.60, Si23 2.60"}, "loewdin_charges_e": {"Pb39": 0.09, "mean of all atoms": 0.04}, "gap_eV": {"r²SCAN+rVV10": 1.27, "HSE06-D3(BJ)": 1.69}, "band_edges_from_the_vacuum_eV": {"r²SCAN+rVV10": {"highest_filled": -5.0, "lowest_empty": -3.73}, "HSE06-D3(BJ)": {"highest_filled": -5.23, "lowest_empty": -3.53}}, "dipole_e_Å": 0.21, "positions_Å": "Si23 7.51 5.68 23.76; Si24 11.42 5.68 23.76; Pb39 9.47 5.68 22.03; Si55 9.47 3.63 20.52; Si59 9.46 7.73 20.52"}, {"state": "Pb in the fourth atomic layer (between the dimer rows)", "formula": "PbSi₂₂₃H₄₈", "forms_relaxed_by_dft": 1, "bonded_neighbours_Å": {"Pb58": "Si74 2.58, Si75 2.58, Si42 2.58, Si38 2.58"}, "loewdin_charges_e": {"Pb58": 0.09, "mean of all atoms": 0.04}, "gap_eV": {"r²SCAN+rVV10": 1.26, "HSE06-D3(BJ)": 1.69}, "band_edges_from_the_vacuum_eV": {"r²SCAN+rVV10": {"highest_filled": -4.97, "lowest_empty": -3.71}, "HSE06-D3(BJ)": {"highest_filled": -5.2, "lowest_empty": -3.51}}, "dipole_e_Å": 0.25, "positions_Å": "Si38 5.68 5.50 22.42; Si42 5.68 9.64 22.42; Pb58 5.68 7.57 20.87; Si74 3.68 7.57 19.23; Si75 7.68 7.57 19.23"}, {"state": "Pb in the fourth atomic layer (under a dimer row)", "formula": "PbSi₂₂₃H₄₈", "forms_relaxed_by_dft": 1, "bonded_neighbours_Å": {"Pb59": "Si39 2.54, Si43 2.54, Si76 2.54, Si75 2.54"}, "loewdin_charges_e": {"Pb59": 0.07, "mean of all atoms": 0.04}, "gap_eV": {"r²SCAN+rVV10": 1.26, "HSE06-D3(BJ)": 1.68}, "band_edges_from_the_vacuum_eV": {"r²SCAN+rVV10": {"highest_filled": -4.98, "lowest_empty": -3.72}, "HSE06-D3(BJ)": {"highest_filled": -5.21, "lowest_empty": -3.53}}, "dipole_e_Å": 0.23, "positions_Å": "Si39 9.47 5.51 22.12; Si43 9.47 9.64 22.12; Pb59 9.47 7.57 20.64; Si75 7.34 7.57 19.24; Si76 11.59 7.57 19.24"}, {"state": "Pb in the sixth atomic layer", "formula": "PbSi₂₂₃H₄₈", "forms_relaxed_by_dft": 1, "bonded_neighbours_Å": {"Pb87": "Si102 2.55, Si75 2.56, Si71 2.56, Si103 2.57"}, "loewdin_charges_e": {"Pb87": 0.08, "mean of all atoms": 0.04}, "gap_eV": {"r²SCAN+rVV10": 1.24, "HSE06-D3(BJ)": 1.66}, "band_edges_from_the_vacuum_eV": {"r²SCAN+rVV10": {"highest_filled": -4.95, "lowest_empty": -3.71}, "HSE06-D3(BJ)": {"highest_filled": -5.18, "lowest_empty": -3.51}}, "dipole_e_Å": 0.24, "positions_Å": "Si71 7.52 3.61 19.50; Si75 7.52 7.75 19.50; Pb87 7.54 5.68 17.99; Si102 5.50 5.68 16.44; Si103 9.63 5.68 16.51"}, {"state": "Pb in the ninth atomic layer", "formula": "PbSi₂₂₃H₄₈", "forms_relaxed_by_dft": 1, "bonded_neighbours_Å": {"Pb139": "Si122 2.55, Si151 2.56, Si155 2.56, Si123 2.56"}, "loewdin_charges_e": {"Pb139": 0.08, "mean of all atoms": 0.04}, "gap_eV": {"r²SCAN+rVV10": 1.22, "HSE06-D3(BJ)": 1.65}, "band_edges_from_the_vacuum_eV": {"r²SCAN+rVV10": {"highest_filled": -4.94, "lowest_empty": -3.71}, "HSE06-D3(BJ)": {"highest_filled": -5.16, "lowest_empty": -3.52}}, "dipole_e_Å": 0.24, "positions_Å": "Si122 5.50 7.57 15.36; Si123 9.64 7.57 15.41; Pb139 7.59 7.57 13.88; Si151 7.58 5.51 12.36; Si155 7.58 9.63 12.36"}]}, "run_times": ["r²SCAN+rVV10 relaxation in our DFT code, with the learned potential PET-MAD choosing the steps, 8 runs (272 atoms): 125 to 318 s each on 16 vCPUs (AMD EPYC, Intel Xeon).", "r²SCAN+rVV10 single point in our DFT code, with a search for lower electronic states, 8 runs (272 atoms): 223 to 761 s each on 16 vCPUs (AMD EPYC, AMD EPYC 9755, Intel Xeon).", "rev-vdW-DF2 single point in our DFT code, with a search for lower electronic states, 8 runs (272 atoms): 207 to 505 s each on 16 vCPUs (AMD EPYC, AMD EPYC 9755, Intel Xeon, Intel Xeon 6975P-C).", "RPBE single point in our DFT code, with a search for lower electronic states, 8 runs (272 atoms): 163 to 429 s each on 16 vCPUs (AMD EPYC, AMD EPYC 9755, Intel Xeon, Intel Xeon 6975P-C).", "a run of our DFT code that needed more memory, 10 runs (272 atoms): 241 to 2,085 s each on 16 vCPUs (AMD EPYC, AMD EPYC 9755, Intel Xeon).", "HSE06-D3(BJ) single point in our DFT code, with a search for lower electronic states, 5 runs (272 atoms): 686 to 2,209 s each on 32 vCPUs (AMD EPYC, AMD EPYC 9755, Intel Xeon).", "ωB97M-V single point in our DFT code, with a search for lower electronic states, 8 runs (272 atoms): 140 to 145 s each on one H100.", "HSE06-D3(BJ) single point in our DFT code, with a search for lower electronic states, 3 runs (272 atoms): 35 to 38 s each on one H100."]}